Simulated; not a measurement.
{"formula": "Zn4ZrTiO8", "space_group": "C2/m", "property": "band gap under pressure", "method": {"name": "r²SCAN, from cells of slightly less and more volume with the shape and atoms relaxed, at 0 K", "program": "dft", "known_error": "In our tests of r²SCAN on nine mostly stiff crystals without moments, the gap's dE/d ln V was on average 1.0 eV from the measured one and its dE/dP 7 meV per GPa, though a soft crystal's error per GPa can be many times that."}, "notes": ["The remaining notes are on the crystal's structure and ground state.", "The gap in r²SCAN is typically 20 to 30% too narrow, by our tests."], "caution": "Some of these results are doubtful; see the notes after them.", "structure": {"cell": {"a": 10.614, "b": 5.94, "c": 6.145, "beta": 125.16}, "sites": [["Zn", "4e", 0.25, 0.25, 0], ["Zn", "4i", 0.3607, 0, 0.6056], ["Zr", "2a", 0, 0, 0], ["Ti", "2c", 0, 0, 0.5], ["O", "4i", 0.226, 0, 0.7355], ["O", "4i", 0.2385, 0, 0.2164], ["O", "8j", 0.0028, 0.2282, 0.2642]], "relaxed_in": "r²SCAN", "starting_structure": "a calculated one from the Materials Project"}, "values": {"gap_slope_with_pressure_meV_per_GPa": 1.3, "gap_slope_with_log_volume_eV": -0.21, "least_direct_gap_slope_with_log_volume_eV": 0.66, "hydrostatic_bulk_modulus_GPa": 166}, "ground_state": {"method": "r²SCAN", "program": "dft", "energy_above_hull_meV_per_atom": 76, "band_gap_eV": 2.25, "magnetic_order": "none"}, "notes_on_the_results": {"notes": ["With 2% less and more volume (steps of 0.02 in ln V), and the shape and atoms relaxed, the pressure changes by +3.46 and −3.16 GPa, which is a bulk modulus of 166 GPa. Each 1% of volume changes a by 0.35%, b by 0.35% and c by 0.22%, and the angles too.", "The r²SCAN gap changes by +3 meV when squeezed and by −5 meV when stretched, so dE/d ln V is −0.21 eV and dE/dP is 1.3 meV per GPa.", "The least direct gap changes by −13 meV when squeezed and by +14 meV when stretched, so its dE/d ln V is 0.66 eV and its dE/dP is −4.0 meV per GPa.", "A slope of under 1 eV in the volume is within the method's error, so even its sign is unsure."]}, "run_times": {"this_property": ["r²SCAN relaxation in a fixed cell, 7 runs (14 atoms, 240 k-points): from 9 s (2 steps) to 33 s (4 steps) on 16 vCPUs, summing to 2.0 min.", "r²SCAN single point with band energies, 3 runs (14 atoms, 4×4×4 k-mesh, bands at 73 k-points): 17 to 18 s each on 4 vCPUs (Intel Xeon), summing to 52 s.", "Together these used 35 vCPU-minutes."]}}